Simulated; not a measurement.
{"formula": "NaGaCr4S8", "space_group": "F-43m", "property": "effective masses", "method": {"name": "r²SCAN without spin–orbit coupling or phonons, as the bare bands' conductivity masses, averaged over each edge's carriers at 300 K", "program": "The DFT code and BoltzTraP2 26.3.1", "known_error": "We have no test on magnets or on bands as narrow as its holes', whose masses depend strongly on the functional, and whose real carriers often hop as small polarons."}, "notes": ["The distance to the next band is the least at one k-point, among the states within 0.1 eV of the edge.", "The masses are averaged over magnetic domains.", "Spin–orbit coupling splits a degenerate valence top, and in our tests on nine cubic crystals made the holes' density-of-states mass 1.8 times lighter.", "The moments are held in their order, which a real crystal may have lost at 300 K. Another order, even of nearly the same energy, can halve or double a heavy mass.", "The remaining notes are on the crystal's structure and ground state.", "r²SCAN can choose the wrong magnetic order, or give one to a crystal that really has none."], "caution": "Some of these results are doubtful; see the notes after them.", "structure": {"cell": {"a": 10.188}, "sites": [["Na", "4a", 0, 0, 0], ["Ga", "4c", 0.25, 0.25, 0.25], ["Cr", "16e", 0.6289, 0.6289, 0.6289], ["S", "16e", 0.3827, 0.3827, 0.3827], ["S", "16e", 0.8583, 0.8583, 0.8583]], "relaxed_in": "r²SCAN", "starting_structure": "a calculated one, made by putting other elements into a structure from the Materials Project or the Crystallography Open Database and relaxing it with the learned potential PET-OMat"}, "values": {"electron_mass_mₑ": 0.5, "electron_density_of_states_mass_mₑ": 0.47, "effective_density_of_conduction_states_at_300_K_per_cm3": 8.1e+18, "distance_to_the_next_conduction_band_of_its_spin_eV": 0.34, "hole_mass_mₑ": 4.5, "hole_density_of_states_mass_mₑ": 10, "effective_density_of_valence_states_at_300_K_per_cm3": 7.9e+20, "distance_to_the_next_valence_band_of_its_spin_eV": 0.0}, "ground_state": {"method": "r²SCAN", "program": "dft", "energy_above_hull_meV_per_atom": 25, "magnetic_order": "antiferromagnetic"}, "notes_on_the_results": {"notes": ["Two bands of one spin meet at the valence top, to within 5 meV.", "HSE06 puts a band edge in another valley, so the masses may differ from these.", "The magnetic cell is twice as large as the crystal's primitive cell. That folds the bands, so the next band can be the same one, brought from another wavevector.", "The remaining notes are on the crystal's structure and ground state.", "Without a U, the gap in r²SCAN of a compound with moments on an open d shell can be several times too narrow."]}, "run_times": {"this_property": ["r²SCAN single point with band energies, 6 runs (28 atoms, 108 k-points, spin-polarised): from 20 s (bands at 18 k-points) to 5.5 min (bands at 320 k-points) on 16 vCPUs, summing to 19 min.", "BoltzTraP2, band interpolation and Boltzmann transport (28 atoms, 20 bands, 409 irreducible k-points): 7 s on 4 vCPUs (AMD EPYC).", "Together these used 5.0 vCPU-hours."]}}